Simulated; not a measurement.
{"material": "amorphous Ta₄₄Ti₃₀Si₂₁La₅ oxide", "family": "optical oxide films and glasses", "design": {"base": "Ta", "second": "La", "second_percent": 5, "third": "Ti", "third_percent": 30, "fourth": "Si", "fourth_percent": 21}, "nominal_atomic_percent": {"La": 1.56, "O": 68.7, "Si": 6.57, "Ta": 13.77, "Ti": 9.39}, "method": "One cell of this glass, which learned potentials quenched from the melt and DFT then relaxed. One cell's values scatter about the glass's. Springs kept the hot anions from pairing. So fast a quench leaves more disorder than a real glass has, and the composition may really crystallise or unmix. VASP then calculated the cells in r²SCAN+rVV10 at one k-point, without spin. A cell counts as relaxed if no force is over 0.15 eV/Å. A learned potential proposes how the ions follow a strain or a field, and directions in which it slides are pinned. That can leave one cell's modulus a fifth too high. The moduli are Voigt's averages, an upper bound. Neighbours are counted within 1.32 times the cation's usual distance to its three nearest anions, and their means are over the cations. The mean bond length averages each kind of bond's median. The formation energy is from the elements' crystals and molecules, whose runs had their own cutoff and k-meshes, with no correction. The electrons' responses are plain r²SCAN's. The spectrum is of independent electrons on a finer mesh, with the empty bands raised by HSE06's shift. Tauc's line is fitted where α is 30,000 to 200,000 per cm, and no gap is given where it ends well below the cells' lowest transitions. The index is at 633 nm, from ε∞ in a finite field, with that spectrum's dispersion.", "check_against_measurements": {"summary": "Against measurements on dense films and bulk glasses of oxides and oxynitrides, this method's mean error, and its root-mean-square error in a change, were: density 1% low and 5% (45 cases); Young's modulus 18% low and 21% (29 cases); index 1% high and 3% (34 cases); dielectric constant κ 3% low and 37% (76 cases); Tauc gap 13% low and 23% (31 cases, and 1 with no value). Over amorphous materials of all sorts, they were 1% high and 2% for 50 bond lengths, and 1% high and 13% for 53 coordination numbers. No formation energy or thermal conductivity was compared.", "properties": {"density": {"bar": "met", "least_change_taken_as_resolved": "12%"}, "Young's modulus": {"bar": "missed, with an error in a change of 21% (23% among films), against a bar of 11% and 64% for predicting no change", "least_change_taken_as_resolved": "26%"}, "refractive index": {"bar": "missed, with an error in a change of 4.1% among films, against a bar of 3.5% and 19% for predicting no change", "least_change_taken_as_resolved": "7%"}, "dielectric constant κ": {"bar": "missed, with an error in a change of 37% (45% among films), against a bar of 15% and 90% for predicting no change", "least_change_taken_as_resolved": "57%"}, "Tauc gap": {"bar": "missed, with an error in a change of 23%, against a bar of 9% and 39% for predicting no change", "least_change_taken_as_resolved": "26%"}, "mean bond length": {"bar": "missed, with an error in a change of 2.7% among films, against a bar of 2% and 22% for predicting no change", "least_change_taken_as_resolved": "4%"}, "mean coordination number": {"bar": "missed, with an error in a change of 13% (15% among films), against a bar of 10% and 69% for predicting no change", "least_change_taken_as_resolved": "17%"}}}, "atoms_in_the_cell": {"La": 2, "O": 68, "Si": 6, "Ta": 14, "Ti": 9}, "density_g_per_cm3": 5.724, "youngs_modulus_gpa": 100.411, "mean_coordination": 5.452, "mean_bond_length_angstrom": 1.96, "formation_energy_ev_per_atom": -3.124, "static_dielectric_constant": 15.488, "refractive_index": 2.058, "tauc_gap_ev": 4.376, "bulk_modulus_gpa": 67.553, "shear_modulus_gpa": 40.092, "electronic_dielectric_constant": 4.063, "hse06_gap_between_levels_at_gamma_ev": 4.354, "failures": [], "structure_from_the_learned_potential": {"cubic_cell_side_angstrom": 10.957, "positions_angstrom": {"La": [[3.476, 10.119, 6.788], [1.114, 0.944, 1.527]], "O": [[8.8, 8.179, 9.516], [8.619, 3.717, 2.079], [1.937, 1.227, 6.238], [10.15, 4.998, 3.971], [10.733, 1.688, 7.777], [3.612, 4.873, 1.998], [6.292, 8.746, 0.753], [3.437, 0.327, 4.464], [7.747, 5.805, 9.294], [9.172, 2.504, 4.901], [7.41, 1.461, 1.354], [9.744, 1.893, 0.231], [9.124, 6.106, 5.998], [7.564, 4.345, 5.186], [1.116, 0.998, 9.873], [5.03, 5.654, 9.571], [10.675, 7.997, 0.67], [1.691, 7.362, 2.776], [6.186, 3.679, 8.32], [3.708, 4.821, 7.415], [9.046, 3.954, 7.433], [3.167, 4.318, 10.342], [7.483, 10.17, 8.524], [5.074, 8.146, 3.076], [3.44, 1.947, 1.845], [10.544, 10.237, 2.426], [5.399, 9.827, 5.207], [9.981, 4.792, 9.932], [5.834, 3.064, 3.367], [3.083, 2.947, 4.49], [7.636, 9.258, 2.861], [2.689, 6.153, 5.04], [8.031, 10.707, 6.137], [7.659, 3.47, 10.661], [7.39, 0.648, 3.784], [1.515, 9.65, 10.937], [3.575, 7.762, 0.53], [3.46, 10.75, 9.447], [8.278, 1.763, 8.692], [3.8, 7.832, 7.206], [1.844, 6.206, 0.26], [5.985, 10.824, 10.566], [6.13, 7.96, 9.222], [10.481, 5.566, 1.13], [2.615, 9.702, 2.154], [0.012, 7.141, 9.18], [3.163, 2.459, 8.063], [7.736, 8.077, 5.266], [0.625, 3.819, 6.125], [0.623, 7.552, 5.249], [8.356, 6.936, 1.089], [1.073, 1.446, 3.687], [6.544, 1.907, 6.08], [7.464, 6.22, 3.35], [5.663, 6.093, 1.135], [2.878, 8.742, 4.741], [1.378, 9.693, 8.287], [5.282, 10.775, 2.411], [8.421, 9.929, 0.553], [9.686, 7.613, 3.374], [10.003, 10.405, 9.357], [5.371, 0.502, 8.024], [1.049, 3.286, 0.95], [4.787, 2.126, 10.05], [6.166, 6.277, 7.174], [1.09, 3.851, 8.941], [5.297, 6.025, 4.86], [9.921, 8.749, 6.844]], "Si": [[8.403, 2.622, 0.848], [2.294, 1.486, 4.673], [6.304, 6.431, 8.825], [1.959, 7.444, 4.363], [1.836, 10.509, 9.629], [4.906, 0.585, 9.599]], "Ta": [[4.321, 3.644, 8.941], [4.011, 3.265, 2.882], [3.937, 5.915, 0.373], [7.104, 6.17, 5.28], [9.73, 4.103, 5.714], [9.188, 5.527, 2.489], [4.058, 6.26, 6.337], [9.547, 6.602, 10.403], [9.485, 8.92, 1.875], [4.001, 9.724, 3.344], [7.158, 9.892, 4.729], [0.9, 4.583, 10.715], [1.29, 2.687, 7.487], [7.253, 2.389, 4.509]], "Ti": [[7.236, 0.692, 7.572], [10.079, 1.158, 9.433], [7.89, 3.801, 8.902], [7.255, 9.185, 9.992], [1.826, 8.118, 1.075], [9.813, 7.667, 5.347], [10.515, 8.802, 8.508], [6.423, 7.492, 1.993], [6.803, 10.711, 1.437]]}}, "structure_relaxed_by_dft": {"cubic_cell_side_angstrom": 10.928, "positions_angstrom": {"La": [[3.476, 10.079, 6.791], [1.1, 0.964, 1.554]], "O": [[8.779, 8.186, 9.498], [8.608, 3.749, 2.059], [1.971, 1.207, 6.254], [10.166, 4.96, 3.946], [10.702, 1.673, 7.722], [3.587, 4.94, 2.022], [6.28, 8.738, 0.758], [3.462, 0.32, 4.477], [7.719, 5.823, 9.257], [9.183, 2.439, 4.848], [7.394, 1.494, 1.369], [9.709, 1.93, 0.216], [9.083, 6.055, 5.973], [7.589, 4.281, 5.129], [1.13, 1.032, 9.827], [4.997, 5.657, 9.523], [10.646, 8.012, 0.647], [1.643, 7.334, 2.763], [6.173, 3.68, 8.28], [3.611, 4.765, 7.416], [9.028, 3.929, 7.392], [3.143, 4.324, 10.344], [7.485, 10.174, 8.492], [5.047, 8.091, 3.102], [3.426, 2.004, 1.903], [10.505, 10.217, 2.467], [5.376, 9.772, 5.196], [9.905, 4.739, 9.905], [5.849, 3.061, 3.329], [3.133, 2.957, 4.55], [7.614, 9.187, 2.856], [2.691, 6.086, 4.965], [8.032, 10.676, 6.091], [7.59, 3.485, 10.623], [7.327, 0.58, 3.695], [1.521, 9.672, 0.001], [3.567, 7.778, 0.562], [3.477, 10.728, 9.443], [8.267, 1.779, 8.668], [3.78, 7.771, 7.125], [1.842, 6.231, 0.224], [6.011, 10.817, 10.547], [6.114, 7.98, 9.173], [10.457, 5.588, 1.087], [2.56, 9.687, 2.185], [10.926, 7.097, 9.14], [3.159, 2.42, 8.105], [7.692, 8.005, 5.26], [0.654, 3.807, 6.104], [0.603, 7.441, 5.259], [8.346, 6.948, 1.094], [1.112, 1.467, 3.706], [6.53, 1.885, 6.018], [7.432, 6.17, 3.323], [5.683, 6.081, 1.083], [2.823, 8.706, 4.73], [1.388, 9.665, 8.283], [5.213, 10.722, 2.357], [8.404, 9.931, 0.564], [9.669, 7.556, 3.358], [9.988, 10.401, 9.338], [5.375, 0.54, 8.014], [1.04, 3.301, 0.972], [4.789, 2.143, 10.076], [6.13, 6.246, 7.132], [1.067, 3.839, 8.931], [5.269, 5.817, 4.837], [9.894, 8.72, 6.833]], "Si": [[8.365, 2.657, 0.832], [2.337, 1.497, 4.694], [6.268, 6.445, 8.784], [1.933, 7.388, 4.349], [1.85, 10.509, 9.608], [4.916, 0.608, 9.596]], "Ta": [[4.312, 3.641, 8.947], [4.018, 3.329, 2.922], [3.916, 5.921, 0.383], [7.068, 6.096, 5.248], [9.727, 4.055, 5.666], [9.189, 5.558, 2.491], [4.029, 6.168, 6.307], [9.488, 6.573, 10.342], [9.461, 8.899, 1.868], [3.969, 9.683, 3.352], [7.139, 9.828, 4.723], [0.886, 4.591, 10.697], [1.308, 2.677, 7.48], [7.262, 2.343, 4.444]], "Ti": [[7.234, 0.715, 7.536], [10.063, 1.191, 9.394], [7.877, 3.803, 8.862], [7.228, 9.205, 9.978], [1.805, 8.116, 1.076], [9.775, 7.623, 5.348], [10.489, 8.787, 8.499], [6.393, 7.47, 1.988], [6.801, 10.71, 1.506]]}}, "run_times": ["melt and quench on the learned potential PET-MAD-S 1.6 (with VASP's single points, to correct its pressure), 6 runs (96 to 102 atoms): 5,563 to 8,543 s each on 4 vCPUs (AMD EPYC, Intel Xeon).", "r²SCAN+rVV10 relaxation in VASP, 6 runs (96 to 102 atoms): 880 to 2,729 s each on 16 vCPUs (AMD EPYC).", "r²SCAN response to a field in VASP, 4 runs (96 to 102 atoms): 1,698 to 3,211 s each on 16 vCPUs (AMD EPYC, Intel Xeon).", "r²SCAN+rVV10 force constants in VASP, 4 runs (96 to 102 atoms): 815 to 1,132 s each on 16 vCPUs (AMD EPYC, Intel Xeon).", "r²SCAN+rVV10 elastic constants in VASP, 6 runs (96 to 102 atoms): 1,211 to 3,694 s each on 16 vCPUs (AMD EPYC).", "HSE06 levels in VASP, 4 runs (96 to 102 atoms): 177 to 398 s each on 16 vCPUs (AMD EPYC, Intel Xeon).", "r²SCAN optical spectrum in VASP, 4 runs (96 to 102 atoms): 564 to 1,026 s each on 16 vCPUs (AMD EPYC, Intel Xeon).", "r²SCAN response to a field in VASP (again, by damped steps, as the Born charges had missed their sum rule) (102 atoms): 4,417 s on 16 vCPUs (AMD EPYC)."]}